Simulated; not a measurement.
{"formula": "Sr2BrClF2", "space_group": "P4mm", "property": "band gap", "method": {"name": "HSE06, without phonons or spin–orbit coupling, but for the values that name the coupling", "program": "dft"}, "notes": ["The change that spin–orbit coupling makes to the gap is from HSE06 made self-consistent with it."], "values": {"band_gap_eV": 6.88, "gap_type": "direct", "valence_top_at": "Γ", "conduction_bottom_at": "Γ", "least_direct_gap_eV": 6.88, "band_gap_with_spin_orbit_eV": 6.73, "least_direct_gap_with_spin_orbit_eV": 6.73}, "structure": {"cell": {"a": 4.161, "c": 7.26}, "sites": [["Sr", "1a", 0, 0, 0], ["Sr", "1b", 0.5, 0.5, 0.3807], ["Br", "1a", 0, 0, 0.5545], ["Cl", "1b", 0.5, 0.5, 0.8535], ["F", "2c", 0.5, 0, 0.1936]], "relaxed_in": "r²SCAN", "starting_structure": "a calculated one, made by putting other elements into a structure from the Materials Project or the Crystallography Open Database and relaxing it with the learned potential PET-OMat"}, "ground_state": {"method": "r²SCAN", "program": "dft", "energy_above_hull_meV_per_atom": 6, "band_gap_eV": 6.16, "magnetic_order": "none"}, "notes_on_the_results": {"on_the_method": {"known_error": "In our tests on 19 halides to which it gave over 6 eV, HSE06 was 2 eV narrower than the measured gap on average."}}, "run_times": {"this_property": ["HSE06 single point with band energies (6 atoms, 75 k-points, bands at 3 k-points): 6 s on 16 vCPUs (Intel Xeon).", "r²SCAN+SOC single point with band energies (6 atoms, 75 k-points, with a search for the band edges over many further k-points): 4 s on 16 vCPUs (Intel Xeon).", "HSE06+SOC single point (6 atoms, 75 k-points): 52 s on 16 vCPUs (Intel Xeon).", "Together these used 17 vCPU-minutes."]}}